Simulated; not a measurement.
{"formula": "KThCu2P2", "space_group": "P-3m1", "property": "electric field gradients and quadrupole couplings", "method": {"name": "r²SCAN", "program": "dft", "known_error": "In our tests on 74 crystals, 83 quadrupole couplings of various elements lay typically 10% from the measured ones, and within 25% four times in five, though small ones can be far off."}, "notes": ["The gradients are for atoms at rest. Vzz is the tensor's principal value of largest size. A coupling is the size of eQVzz/h, for the isotope's tabulated quadrupole moment Q (Stone, IAEA, INDC(NDS)-0833, 2021).", "Spin–orbit coupling is left out, which can move the gradients at and beside Th. In our tests it moved some heavy elements' by next to nothing, and Bi's in Bi₂Se₃ by over half.", "We haven't compared a gradient at Th with measurement, so the known error doesn't cover it."], "caution": "Some of these results are doubtful; see the notes after them.", "values": {"sites": {"K": {"Vzz_1e21_V_per_m2": -2.22, "asymmetry": 0.0, "isotope": "39K", "quadrupole_coupling_size_MHz": 3.24, "highest_NQR_line_MHz": 1.62}, "Th": {"Vzz_1e21_V_per_m2": 3.21, "asymmetry": 0.0, "isotope": "229Th", "quadrupole_coupling_size_MHz": 242, "highest_NQR_line_MHz": 72.5}, "Cu": {"Vzz_1e21_V_per_m2": 7.87, "asymmetry": 0.0, "Vzz_axis": "along c", "isotope": "63Cu", "quadrupole_coupling_size_MHz": 41.9, "highest_NQR_line_MHz": 20.9}, "P": {"Vzz_1e21_V_per_m2": -1.82, "asymmetry": 0.0}}}, "structure": {"cell": {"a": 4.025, "c": 8.988}, "sites": [["K", "1a", 0, 0, 0], ["Th", "1b", 0, 0, 0.5], ["Cu", "2d", "1/3", "2/3", 0.2836], ["P", "2d", "1/3", "2/3", 0.7184]], "relaxed_in": "r²SCAN", "starting_structure": "a calculated one from the Alexandria database"}, "ground_state": {"method": "r²SCAN", "program": "dft", "energy_above_hull_meV_per_atom": 5, "magnetic_order": "none"}, "notes_on_the_results": {"notes": ["By Löwdin's projections, Cu's d orbitals hold 9.70 electrons, and dxy + dx²−y² − (dxz + dyz)/2 − dz² is −0.04, with z along the axis of Vzz. These counts move charge from anions to cations, so they compare only between sites with like neighbours, and to about 0.03 electron. A positive imbalance makes Vzz more positive, but uneven p orbitals, which aren't counted, often outweigh it.", "At K, Th and P, a coarser mesh of k-points may change the gradient by up to a quarter, or by 0.04 × 10²¹ V/m² where it is small."]}, "run_times": {"this_property": ["r²SCAN single point with electric field gradients (6 atoms, 3,600 k-points): 14 s on 16 vCPUs (Intel Xeon).", "r²SCAN single point with electric field gradients (6 atoms, 1,701 k-points): 34 s on 4 vCPUs (Intel Xeon).", "r²SCAN single point (6 atoms, 882 k-points): 28 s on 4 vCPUs (Intel Xeon).", "Together these used 7.9 vCPU-minutes."]}}